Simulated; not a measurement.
{"formula": "LiPtF6", "space_group": "R-3", "property": "plasma frequency and Fermi velocity", "method": {"name": "r²SCAN", "program": "The DFT code and BoltzTraP2 26.3.1", "known_error": "In our tests on 28 metals, its plasma frequencies missed the measured ones by 13% in the median and were mostly too high, most of all in the magnets Fe and FeSn, at 1.7 and 2.6 times the measured."}, "notes": ["BoltzTraP2 interpolated the bands from 1074 irreducible k-points. The sums over the Fermi surface are at 300 K, without spin–orbit coupling. The plasma frequency is Drude's, unscreened. All electrons are taken to have one mean free path λ, which isn't calculated. Correlations that make electrons heavier are left out.", "These are the figures of the magnetic order that is given, and can change much with that order.", "The remaining notes are on the crystal's structure and ground state.", "The ground state's two gaps alone don't show whether spin–orbit coupling has inverted the bands.", "Without a U, r²SCAN can turn an insulating oxide or halide with moments into a metal.", "The magnetic orders were compared without spin–orbit coupling, which is strong on Pt, and can change which is lowest.", "r²SCAN can give a metal moments that are too large, or that the real one lacks, and can choose the wrong order."], "caution": "The crystal's structure or ground state is in some doubt; see the notes after the results.", "structure": {"cell": {"a": 4.962, "c": 13.533}, "sites": [["Li", "3a", 0, 0, 0], ["Pt", "3b", 0, 0, 0.5], ["F", "18f", 0.0128, 0.3665, 0.2483]], "relaxed_in": "r²SCAN", "starting_structure": "a calculated one from the Materials Project"}, "values": {"plasma_frequency_eV": 0.79, "rms_fermi_velocity_1e5_m_per_s": 0.74, "resistivity_times_mean_free_path_1e-16_ohm_m2": 64.4, "lowest_plasma_frequency_eV": 0.76, "highest_plasma_frequency_eV": 0.84, "resistivity_times_mean_free_path_along_best_axis_1e-16_ohm_m2": 56.1, "resistivity_times_mean_free_path_along_worst_axis_1e-16_ohm_m2": 69.6, "spin_polarisation_of_current_percent": -100}, "ground_state": {"method": "r²SCAN", "program": "dft", "energy_above_hull_meV_per_atom": 0, "magnetic_order": "ferromagnetic"}, "notes_on_the_results": {"notes": ["The plasma frequency is 0.76 eV in the ab plane and 0.84 along c, with a root mean square of 0.79.", "The resistivity times λ is 69.6 × 10⁻¹⁶ Ω m² in the ab plane and 56.1 along c, with a harmonic mean of 64.4.", "The mean plasma frequency is 0.00 eV for the majority spin and 0.79 eV for the minority spin, which add in squares. In these sums the two spins have 0.00 and 0.51 states per eV and atom. With one relaxation time, the current's spin polarisation is 100%, in favour of the minority spin.", "The remaining notes are on the crystal's structure and ground state.", "The Pt ions lie on a symmetry axis and, by a rough count from the net moment, may have their d level partly filled. Uniform strains that split it led to no clearly lower state, but no run started from a Jahn–Teller distortion that alternates from ion to ion. So r²SCAN could have missed a gap that needs such a distortion, or an order of the orbitals or charges.", "Spin–orbit coupling takes the ground state's largest spin moment from 0.37 to 0.21 μB."]}, "run_times": {"this_property": ["r²SCAN single point with band energies, 5 runs (8 atoms, 10×10×10 k-mesh, spin-polarised): from 12 s (bands at 138 k-points) to 22 s (bands at 1,074 k-points) on 16 vCPUs (AMD EPYC), summing to 82 s.", "BoltzTraP2, band interpolation and Boltzmann transport, 3 runs (8 atoms, 5 bands): from 4 s (138 irreducible k-points) to 8 s (1,074 irreducible k-points) on 4 vCPUs (Intel Xeon), summing to 16 s.", "Together these used 23 vCPU-minutes."]}}